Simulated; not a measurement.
{"formula": "Sc5CoNi4", "space_group": "P4/mmm", "property": "magnetic ground state among collinear orders", "method": {"name": "r²SCAN", "program": "dft", "known_error": "On metals of V to Ni other than oxides and halides in our tests, it told rightly whether a magnet has a net moment or is an antiferromagnet in 82 of 96, made strong magnets' net moments 14% too large on average, and gave moments to 13 of 22 that have no magnetic order. Its competing phases and elements may have used any of our builds. Put on one zero, their energies agreed within 0.13 meV per atom in nine of ten, but about one magnetic run in fifty ended in another state."}, "notes": ["The moments are spins alone, and a site's is that within a sphere whose radius is about 0.4 of its atom's shortest bond.", "A label such as Sc3 counts that element's sites, in the structure's order.", "r²SCAN puts the magnetic metals Cr, Fe and Co too low in energy beside many of their compounds, so one that has been made can seem unstable, most of all where that element is among its competing phases.", "Plain r²SCAN's moments in the antiferromagnetic metals that we tested were about right where the measured ones are large, but 1 to 2 μB too high where those are about 2 μB or less. Plain r²SCAN also gives moments, small or large, to many metals that have no magnetic order."], "caution": "Some of these results are doubtful; see the notes after them.", "structure": {"cell": {"a": 3.153, "c": 15.677}, "sites": [["Sc", "1a", 0, 0, 0], ["Sc", "2g", 0, 0, 0.2002], ["Sc", "2g", 0, 0, 0.4012], ["Co", "1d", 0.5, 0.5, 0.5], ["Ni", "2h", 0.5, 0.5, 0.1006], ["Ni", "2h", 0.5, 0.5, 0.2991]], "relaxed_in": "r²SCAN", "starting_structure": "a calculated one from the Alexandria database"}, "values": {"magnetic_order": "antiferromagnetic", "kind_of_order_is_decided_in_this_method": true, "net_moment_μB_per_formula_unit": 0.0, "site_moments_μB": {"Sc3": [0.18, -0.18], "Co": [1.28, -1.28], "Ni1": [0.07, -0.07], "Ni2": [0.18, -0.18]}, "list_of_orders": [{"order": "the ground state's order (spins opposed in none of the Co–Co pairs at 3.15 Å, none at 4.46 Å and all at 15.69 Å)", "energy_meV_per_magnetic_atom": -13.2}, {"order": "spins opposed in none of the Co–Co pairs at 3.15 Å, none at 4.46 Å and half at 15.69 Å", "energy_meV_per_magnetic_atom": -9.0}, {"order": "parallel spins", "energy_meV_per_magnetic_atom": 0}, {"order": "spins opposed in half of the Co–Co pairs at 3.15 Å, all at 4.46 Å and all at 15.69 Å", "energy_meV_per_magnetic_atom": 48}, {"order": "spins opposed in all of the Co–Co pairs at 3.15 Å, none at 4.46 Å and all at 15.69 Å", "energy_meV_per_magnetic_atom": 141}]}, "ground_state": {"method": "r²SCAN", "program": "dft", "energy_above_hull_meV_per_atom": 5}, "notes_on_the_results": {"notes": ["By their coarse meshes of k-points, the list's energies can be several meV off.", "Spins are parallel out to 14.10 Å, and opposed in all of the Co–Co pairs at 15.68 Å and in none at 15.77 Å. The spins form alternating (001) layers, 15.7 Å apart.", "This is the lowest state found from nine collinear starts. The list's distances and energies, per Co, are from rougher runs with fewer k-points, on the structure relaxed from parallel spins. With the two compared states relaxed and with the full k-points, this state lies 9.7 meV per Co below parallel spins. The list leaves out further states, from +67 up."]}}